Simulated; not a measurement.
{"formula": "La2Rh6SnB", "space_group": "R-3m", "property": "plasma frequency and Fermi velocity", "method": {"name": "r²SCAN", "program": "The DFT code and BoltzTraP2 26.3.1", "known_error": "In our tests on 28 metals, its plasma frequencies missed the measured ones by 13% in the median and were mostly too high, most of all in the magnets Fe and FeSn, at 1.7 and 2.6 times the measured."}, "notes": ["BoltzTraP2 interpolated the bands from 2635 irreducible k-points. The sums over the Fermi surface are at 300 K, without spin–orbit coupling. The plasma frequency is Drude's, unscreened. All electrons are taken to have one mean free path λ, which isn't calculated. Correlations that make electrons heavier are left out."], "structure": {"cell": {"a": 5.768, "c": 19.259}, "sites": [["La", "6c", 0, 0, 0.266], ["Rh", "18h", 0.1589, 0.8411, 0.1097], ["Sn", "3a", 0, 0, 0], ["B", "3b", 0, 0, 0.5]], "relaxed_in": "r²SCAN", "starting_structure": "a calculated one from the Alexandria database"}, "values": {"plasma_frequency_eV": 3.13, "rms_fermi_velocity_1e5_m_per_s": 3.28, "resistivity_times_mean_free_path_1e-16_ohm_m2": 18.3, "lowest_plasma_frequency_eV": 2.52, "highest_plasma_frequency_eV": 3.39, "resistivity_times_mean_free_path_along_best_axis_1e-16_ohm_m2": 16.2, "resistivity_times_mean_free_path_along_worst_axis_1e-16_ohm_m2": 24.4}, "ground_state": {"method": "r²SCAN", "program": "dft", "energy_above_hull_meV_per_atom": 78, "magnetic_order": "none"}, "notes_on_the_results": {"notes": ["The plasma frequency is 3.39 eV in the ab plane and 2.52 along c, with a root mean square of 3.13. On their own k-mesh, these sums have 0.64 states per eV and atom at the Fermi level.", "The resistivity times λ is 16.2 × 10⁻¹⁶ Ω m² in the ab plane and 24.4 along c, with a harmonic mean of 18.3."]}, "run_times": {"this_property": ["r²SCAN single point with band energies (10 atoms, 245 k-points, bands at 55 k-points): 34 s on 4 vCPUs (Intel Xeon).", "r²SCAN single point with band energies, 10 runs (10 atoms, 245 k-points): from 12 s (bands at 144 k-points) to 29 s (bands at 879 k-points) on 16 vCPUs, summing to 3.1 min.", "BoltzTraP2, band interpolation and Boltzmann transport, 5 runs (10 atoms, 8 bands): from 3 s (55 irreducible k-points) to 41 s (2,635 irreducible k-points) on 4 vCPUs (AMD EPYC), summing to 59 s.", "Together these used 57 vCPU-minutes."]}}